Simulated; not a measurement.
{"formula": "SrPtAl2", "space_group": "Cmcm", "property": "electric field gradients and quadrupole couplings", "method": {"name": "r²SCAN", "program": "dft", "known_error": "These runs use's own PAW data, which differ from the ground state's."}, "notes": ["The gradients are for atoms at rest. Vzz is the tensor's principal value of largest size. A coupling is the size of eQVzz/h, for the isotope's tabulated quadrupole moment Q (Stone, IAEA, INDC(NDS)-0833, 2021).", "Spin–orbit coupling is left out, which can move the gradients at and beside Pt. In our tests it moved some heavy elements' by next to nothing, and Bi's in Bi₂Se₃ by over half.", "We haven't compared a gradient at Pt with measurement, so the known error doesn't cover it."], "caution": "Some of these results are doubtful; see the notes after them.", "structure": {"cell": {"a": 4.23, "b": 11.502, "c": 7.345}, "sites": [["Sr", "4c", 0, 0.0483, 0.25], ["Pt", "4c", 0, 0.7791, 0.25], ["Al", "8f", 0, 0.3193, 0.0609]], "relaxed_in": "r²SCAN", "starting_structure": "a calculated one from the Open Quantum Materials Database"}, "values": {"sites": {"Sr": {"Vzz_1e21_V_per_m2": -7.98, "asymmetry": 0.78, "isotope": "87Sr", "quadrupole_coupling_size_MHz": 58.9, "highest_NQR_line_MHz": 9.31}, "Pt": {"Vzz_1e21_V_per_m2": 20.5, "asymmetry": 0.24, "Vzz_axis": "along b"}, "Al": {"Vzz_1e21_V_per_m2": 3.29, "asymmetry": 0.02, "isotope": "27Al", "quadrupole_coupling_size_MHz": 11.7, "highest_NQR_line_MHz": 3.5}}}, "ground_state": {"method": "r²SCAN", "program": "dft", "energy_above_hull_meV_per_atom": 0, "magnetic_order": "none"}, "notes_on_the_results": {"notes": ["By Löwdin's projections in the DFT code, Pt's d orbitals hold 9.04 electrons, and dxy + dx²−y² − (dxz + dyz)/2 − dz² is −0.10, with z along the axis of Vzz. These counts move charge from anions to cations, so they compare only between sites with like neighbours, and to about 0.03 electron. A positive imbalance makes Vzz more positive, but uneven p orbitals, which aren't counted, often outweigh it.", "The gradient at Pt is what is left of large parts that cancel.", "At Sr and Al, a coarser mesh of k-points may change the gradient by up to a quarter, or by 0.04 × 10²¹ V/m² where it is small."]}, "run_times": {"this_property": ["r²SCAN single point with electric field gradients (8 atoms, 2,240 k-points): 85 s on 4 vCPUs (Intel Xeon).", "r²SCAN single point with electric field gradients on a coarser k-mesh as a check (8 atoms, 1,120 k-points): 23 s on 4 vCPUs (Intel Xeon).", "r²SCAN single point (8 atoms, 540 k-points): 13 s on 4 vCPUs (AMD EPYC).", "Together these used 8.1 vCPU-minutes."]}}